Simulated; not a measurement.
{"formula": "C13H10N2O6", "space_group": "P-1", "property": "relaxed structure and formation energy", "method": {"name": "r²SCAN+rVV10", "program": "dft", "known_error": "On molecular and organic crystals with hydrogen in our tests, none with a Hubbard U, it put 14 formation energies 0.1 eV per atom below their measured enthalpies, and made volumes 5% too small, on average. Its competing phases and elements may have used any of our builds. Put on one zero, their energies agreed within 0.13 meV per atom in nine of ten, but about one magnetic run in fifty ended in another state."}, "notes": ["The hull is built from a list of measured and predicted phases of these elements, in the same method. Most of those were relaxed by a learned potential and then loosely by DFT, which in a few left the potential's cell as it was.", "The formation energy leaves out zero-point energy, which matters with so much hydrogen.", "The cohesive energy is relative to free atoms, and not to free molecules.", "An organic compound can lie far above the hull and still keep, since its bonds change only over high barriers.", "The groups are judged by their atoms' distances, and leave out bonds to metals.", "A label such as C1 counts that element's sites, in the structure's order.", "The formation energy is relative to graphite, H₂ molecules, O₂ molecules and N₂ molecules.", "Our list of phases has no other structure of this formula, so none was compared.", "In a crystal of molecules, the gap in r²SCAN+rVV10 was typically 35 to 45% narrower than by G₀W₀ in our tests."], "values": {"formation_energy_eV_per_atom": -0.207, "energy_above_hull_meV_per_atom": 415, "cohesive_energy_eV_per_atom": 5.05, "band_gap_eV": 2.41, "gap_is_direct": false, "least_direct_gap_eV": 2.43, "density_g_per_cm3": 1.65, "volume_Å3_per_atom": 9.45, "magnetic_order": "none", "covalent_groups_of_non_metals_per_formula_unit": {"C13H10N2O6": 1}, "dimensions_of_bonding": 0, "is_polar": false, "nearest_neighbours_Å": {"C–H": 1.08, "C–O": 1.21, "O–N": 1.22, "C–N": 1.31, "C–C": 1.38}, "neighbours": {"C1 and C6": "3 C at 1.39 to 1.46 Å", "C2, C4, C8 and C12": "1 H at 1.08 Å and 2 C at 1.38 to 1.41 Å (C–C–C 118 to 121°)", "C3": "1 H at 1.10 Å, 1 O at 1.22 Å and 1 C at 1.46 Å (O–C–C 126°)", "C5": "3 H at 1.09 Å and 1 C at 1.50 Å", "C7": "1 O at 1.34 Å and 2 C at 1.39 and 1.45 Å", "C9": "2 C at 1.38 and 1.39 Å and 1 N at 1.47 Å", "C10": "2 H at 1.09 Å (109° apart), 1 O at 1.47 Å and 1 C at 1.50 Å (O–C–C 108°)", "C11": "1 N at 1.31 Å and 2 C at 1.43 and 1.49 Å", "C13": "2 O at 1.21 and 1.32 Å (125° apart) and 1 C at 1.49 Å", "H1, H2, H3, H4, H5, H6, H7, H8, H9 and H10": "1 C at 1.08 to 1.10 Å", "O1 and O2": "1 C at 1.21 to 1.22 Å", "O3 and O6": "1 N at 1.22 to 1.23 Å", "O4": "1 C at 1.34 Å and 1 N at 1.38 Å (C–O–N 111°)", "O5": "2 C at 1.32 and 1.47 Å (114° apart)", "N1": "2 O at 1.22 and 1.23 Å (124° apart) and 1 C at 1.47 Å", "N2": "1 C at 1.31 Å and 1 O at 1.38 Å (C–N–O 105°)"}, "lowest_mixture_of_other_formulas": [{"formula": "NH4HCO3", "space_group": "Pccn", "share_of_atoms": 0.645, "formation_energy_eV_per_atom": -0.965, "structure_is_from": "the Materials Project"}, {"formula": "C", "share_of_atoms": 0.355}], "energy_above_that_mixture_meV_per_atom": 415}, "structure": {"cell": {"a": 5.662, "b": 8.356, "c": 12.445, "alpha": 89.9, "beta": 85.53, "gamma": 86.41}, "sites": [["C", "2i", 0.0198, 0.301, 0.4394], ["C", "2i", 0.0588, 0.4521, 0.2733], ["C", "2i", 0.0768, 0.0461, 0.6564], ["C", "2i", 0.074, 0.5879, 0.6337], ["C", "2i", 0.0917, 0.2532, 0.9774], ["C", "2i", 0.1079, 0.8367, 0.3745], ["C", "2i", 0.1243, 0.7352, 0.4629], ["C", "2i", 0.2473, 0.2276, 0.416], ["C", "2i", 0.2856, 0.3796, 0.2537], ["C", "2i", 0.2971, 0.1409, 0.9381], ["C", "2i", 0.3288, 0.802, 0.3125], ["C", "2i", 0.3798, 0.2664, 0.3225], ["C", "2i", 0.4138, 0.8732, 0.2078], ["H", "2i", 0.0114, 0.4615, 0.7827], ["H", "2i", 0.04, 0.2249, 0.0613], ["H", "2i", 0.0621, 0.7589, 0.0686], ["H", "2i", 0.033, -0.0108, 0.7346], ["H", "2i", 0.1413, 0.3774, 0.9734], ["H", "2i", 0.2494, 0.5302, 0.6175], ["H", "2i", 0.2514, 0.0159, 0.9361], ["H", "2i", 0.3195, 0.1408, 0.4711], ["H", "2i", 0.4486, 0.1488, 0.9862], ["H", "2i", 0.4444, 0.7895, 0.6955], ["O", "2i", 0.2632, 0.0095, 0.6037], ["O", "2i", 0.2956, 0.9733, 0.1613], ["O", "2i", 0.3666, 0.5483, 0.1108], ["O", "2i", 0.3344, 0.6501, 0.4513], ["O", "2i", 0.3729, 0.1873, 0.8277], ["O", "2i", 0.3767, 0.6488, 0.8631], ["N", "2i", 0.4355, 0.4293, 0.1597], ["N", "2i", 0.4625, 0.6915, 0.3571]], "relaxed_in": "r²SCAN+rVV10", "before_relaxation": {"source": "a measured one from the Crystallography Open Database", "space_group": "P-1", "cell": {"a": 5.81, "b": 8.288, "c": 13.119, "alpha": 89.31, "beta": 82.69, "gamma": 85.32}, "sites": [["C", "2i", 0.0109, 0.2966, 0.449], ["C", "2i", 0.0432, 0.4406, 0.2865], ["C", "2i", 0.0739, 0.0506, 0.6603], ["C", "2i", 0.0861, 0.5972, 0.6211], ["C", "2i", 0.0868, 0.2542, 0.9767], ["C", "2i", 0.1137, 0.8349, 0.3686], ["C", "2i", 0.1322, 0.739, 0.4543], ["C", "2i", 0.2384, 0.2274, 0.4252], ["C", "2i", 0.2685, 0.3709, 0.2663], ["C", "2i", 0.2992, 0.1484, 0.9402], ["C", "2i", 0.3323, 0.7987, 0.3063], ["C", "2i", 0.3678, 0.264, 0.3328], ["C", "2i", 0.4127, 0.868, 0.2027], ["H", "2i", 0.0213, 0.4877, 0.7614], ["H", "2i", 0.0301, 0.2252, 0.0476], ["H", "2i", 0.0339, 0.7604, 0.0674], ["H", "2i", 0.0512, 0.0047, 0.7272], ["H", "2i", 0.1239, 0.3675, 0.9741], ["H", "2i", 0.2414, 0.5508, 0.6053], ["H", "2i", 0.2638, 0.0335, 0.9427], ["H", "2i", 0.3046, 0.1552, 0.4723], ["H", "2i", 0.4222, 0.1619, 0.9844], ["H", "2i", 0.478, 0.7837, 0.6845], ["O", "2i", 0.2537, 0.0092, 0.6075], ["O", "2i", 0.296, 0.9675, 0.1605], ["O", "2i", 0.3369, 0.5274, 0.1198], ["O", "2i", 0.3431, 0.6531, 0.4424], ["O", "2i", 0.3778, 0.1957, 0.8343], ["O", "2i", 0.3995, 0.6623, 0.8522], ["N", "2i", 0.4128, 0.4145, 0.1703], ["N", "2i", 0.4688, 0.6922, 0.3483]]}}, "measured": ["Measured at 100 K: a = 5.810 Å, b = 8.288 Å, c = 13.119 Å, α = 89.31°, β = 82.69° and γ = 85.32° (RSC Advances, 2018; COD 7230044). The relaxed volume is 6.2% smaller. In the measured cell, the relaxed fractional coordinates put every atom but H within 0.27 Å of its measured place, and every H within 0.36 Å. A measured place of H is often rough, above all where it was found with X-rays, which hardly see H and put it too near the atom that it is bonded to."], "notes_on_the_results": {"notes": ["DFT reaches this structure both by itself and after a learned potential has taken the relaxation's first steps. No distortion of lower symmetry was looked for, except any that an order of spins or orbitals brings, so the crystal may be unstable against one.", "Its volume ends 6% smaller than in the measured structure from which it began. The calculation leaves out thermal and zero-point expansion.", "The strongest bonds, judged by their lengths, form separate C₁₃H₁₀O₆N₂ groups, and the shortest contact between those is H–H at 2.38 Å. Between atoms other than H it is O–O at 2.87 Å.", "No moments survive from a start with parallel spins.", "The band gap is indirect, from the zone-boundary point k = (0.5, 0, 0.5) to the zone-boundary point k = (0.5, 0.5, 0). The least direct gap lies at the zone-boundary point k = (0.5, 0.5, 0). Here k is in the reciprocal axes of the conventional cell."]}, "run_times": {"relaxation_and_ground_state": ["The learned potential PET-MAD, first guess at the structure, which DFT may not use (62 atoms): 30 s on 4 vCPUs (AMD EPYC).", "r²SCAN+rVV10 single point, 2 runs (62 atoms, 16 k-points, spin-polarised): 26 to 35 s each on 16 vCPUs (Intel Xeon).", "r²SCAN+rVV10 relaxation, 5 runs (62 atoms): from 15 s (16 k-points, 2 steps) to 58 s (16 k-points, 18 steps) on 16 vCPUs (Intel Xeon), summing to 3.1 min.", "r²SCAN+rVV10 single point with band energies, 2 runs (62 atoms, 16 k-points): 33 s (bands at 45 k-points) and 35 s (bands at 75 k-points) on 16 vCPUs (Intel Xeon).", "Together these used 87 vCPU-minutes."]}}